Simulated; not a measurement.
{"formula": "CeIrSi2", "space_group": "Cmcm", "property": "phonon-limited electrical resistivity", "method": {"name": "An attempt at harmonic phonons and their coupling to the electrons by linear response in r²SCAN, without spin–orbit coupling, and then at the Boltzmann equation, whose result our own script scales to the converged plasma energy", "program": "dft", "known_error": "In our tests it gave 0.35 to 1.6 times the measured resistivities of 37 compounds, and typically 0.85 times, but no crystal in those tests has f electrons among its bands."}, "notes": ["The remaining notes are on the crystal's structure and ground state.", "r²SCAN leaves the 4f electron of trivalent Ce at the Fermi level, which can make an insulator a metal. A partly filled 4f shell has several states in r²SCAN, and a calculation can end in one that is up to 0.1 eV per atom above the lowest.", "r²SCAN can give a metal moments that are too large, or that the real one lacks, and can choose the wrong order."], "caution": "Some of these results are doubtful; see the notes after them.", "values": {"resistivity_300K_microohm_cm": null}, "structure": {"cell": {"a": 4.221, "b": 16.814, "c": 4.188}, "sites": [["Ce", "4c", 0, 0.1068, 0.25], ["Ir", "4c", 0, 0.3222, 0.25], ["Si", "4c", 0, 0.4625, 0.25], ["Si", "4c", 0, 0.7503, 0.25]], "relaxed_in": "r²SCAN", "starting_structure": "a calculated one from the Materials Project"}, "ground_state": {"method": "r²SCAN", "program": "dft", "energy_above_hull_meV_per_atom": 8, "magnetic_order": "antiferromagnetic"}, "notes_on_the_results": {"notes": ["No value is given. The ground state has moments, which a run in PBEsol didn't keep, and this calculation is of the crystal without them.", "The run's numbers follow all the same. They may be far off.", "The DFT code relaxed the crystal again in r²SCAN, where its volume is 1.1% smaller. Linear response gave its harmonic phonons and their coupling to the electrons, on a mesh that stands for a supercell 13 Å wide. The electrons' smearing of 0.4 eV, with which the phonons were calculated, can hide a weak charge-density wave. For the sums over the Fermi surface, the phonons and their coupling were interpolated onto a much denser mesh.", "By the Boltzmann equation, phonons give a perfect crystal 37.7 μΩ cm at 300 K, as the inverse of its mean conductivity. It is 23.6 along a, 99.9 along b and 36.6 along c.", "Carriers, in r²SCAN: a plasma energy of 2.80 eV, 0.89 states per eV per atom at the Fermi level, and a root mean square speed of 0.25 × 10⁶ m/s. The plasma energy is a root mean square over directions. It is 3.56 along a, 1.67 along b and 2.86 along c.", "Scattering: λ = 0.28, and λ_tr = 0.29 with each collision counted by how much it turns the current. Half of λ_tr comes from phonons under 14.3 meV. The lifetime, by Drude's formula, is 16.5 fs.", "In μΩ cm, the resistivity is 1207 λ_tr over the square of the plasma energy in eV, times 0.94 for how fully 300 K excites the phonons, and times 0.89 for the rest: the current favours the states that scatter least, and the bands change within kT of the Fermi level. With only the temperature and the phonons' excitation changed, as in Ziman's formula, it rises by 0.372% per K at 300 K, and falls to 5.78 μΩ cm at 77 K, where that formula errs high. Half of the resistivity at 77 K comes from phonons under 12.5 meV.", "The mean free path, weighted by the current, is 4.99 nm. A square wire 8 nm wide along a, the best of three directions at right angles, would have 33.7 μΩ cm, if its walls scatter every electron diffusely. Wires in other directions may differ: in our two tests on cubic metals, they gave up to 7% more in NiAl, and about twice as much in ReO₃.", "By Drude's formula, the resistivity is scaled from the plasma energy on the Fermi surface's mesh to the converged one. The mean free path isn't scaled, and its change with the mesh isn't given. With an eighth of the points on the mesh for the Fermi surface, the resistivity comes out within 1%, and the wire's differs by 1%. The density of states on the mesh for the Fermi surface is 5% above the converged one, so λ is probably about as much too high. The figure that is given for the states at the Fermi level is the converged one, and not the mesh's. The phonons' own mesh wasn't refined. The phonons were calculated directly at none of the wavevectors that would double the primitive cell, so an instability there could be missed.", "r²SCAN treats the f electrons of Ce as ordinary band electrons, which is wrong where they are nearly localised. Their repulsion, which is left out, makes them heavier and scatters the carriers, so the real resistivity may be several times higher. Spin–orbit coupling is left out, which may matter with Ce and Ir."]}, "run_times": {"this_property": ["r²SCAN single point, 2 runs (8 atoms): 6 s (64 k-points) and 25 s (576 k-points) on 4 vCPUs.", "r²SCAN relaxation (8 atoms, 280 k-points, 5 steps): 8 s on 16 vCPUs (Intel Xeon).", "r²SCAN DFPT electron–phonon coupling with its ground state, Boltzmann resistivity and Eliashberg equations (8 atoms, 405 k-points, 15-point q-mesh, 7,680-point fine k- and q-mesh): 34 min on 60 vCPUs (Intel Xeon).", "Together these used 34 vCPU-hours."]}}